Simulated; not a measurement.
{"formula": "Zn2SiO5", "space_group": "Imm2", "property": "relaxed structure and formation energy", "method": {"name": "r²SCAN", "program": "dft", "known_error": "On oxides and halides in our tests, it missed measured formation enthalpies by 0.07 eV per atom and volumes by 1% on average. Its competing phases and elements may have used any of our builds. Put on one zero, their energies agreed within 0.13 meV per atom in nine of ten, but about one magnetic run in fifty ended in another state."}, "notes": ["A learned potential took the relaxation's first steps, and DFT finished it. No distortion of lower symmetry was looked for, except any that an order of spins or orbitals brings, so the crystal may be unstable against one.", "The hull is built from a list of measured and predicted phases of these elements, in the same method. Most of those were relaxed by a learned potential and then loosely by DFT, which in a few left the potential's cell as it was.", "A label such as O1 counts that element's sites, in the structure's order.", "The formation energy is relative to hcp Zn, diamond Si and O₂ molecules.", "The relaxed crystal is itself among the listed phases, one from the Materials Project.", "The gap in r²SCAN is typically 20 to 30% too narrow, by our tests."], "values": {"formation_energy_eV_per_atom": -1.869, "energy_above_hull_meV_per_atom": 115, "cohesive_energy_eV_per_atom": 4.6, "band_gap_eV": 2.93, "gap_is_direct": false, "least_direct_gap_eV": 2.98, "density_g_per_cm3": 3.65, "volume_Å3_per_atom": 13.57, "magnetic_order": "none", "dimensions_of_bonding": 3, "is_polar": true, "nearest_neighbours_Å": {"O–O": 1.45, "Si–O": 1.62, "Zn–O": 1.94}, "neighbours": {"Zn": "4 O (1 at 1.94, 1 at 1.96 and 2 at 1.97 Å) [ZnO₄ tetrahedron, angles 101 to 120°]", "Si": "4 O (3 at 1.62 and 1 at 1.63 Å) [SiO₄ tetrahedron, angles 106 to 112°]", "O1": "2 Si at 1.63 Å (140° apart)", "O2": "2 O at 1.45 Å (108° apart)", "O3": "1 O at 1.45 Å and 2 Zn at 1.97 Å", "O4 and O5": "1 Si at 1.62 Å and 2 Zn at 1.94 to 1.97 Å"}, "shortest_distances_of_other_pairs_Å": {"Zn–Si": 3.02, "Si–Si": 3.06, "Zn–Zn": 3.34}, "lowest_mixture_of_other_formulas": [{"formula": "Zn2SiO4", "space_group": "R-3", "share_of_atoms": 0.875, "formation_energy_eV_per_atom": -2.263, "structure_is_from": "the Materials Project"}, {"formula": "O2", "space_group": "C2/m", "share_of_atoms": 0.125, "formation_energy_eV_per_atom": -0.028, "structure_is_from": "the Materials Project"}], "energy_above_that_mixture_meV_per_atom": 115}, "structure": {"cell": {"a": 7.686, "b": 11.125, "c": 5.078}, "sites": [["Zn", "8e", 0.2222, 0.1541, 0], ["Si", "4d", 0, 0.1376, 0.488], ["O", "2a", 0, 0, 0.3782], ["O", "2b", 0, 0.5, 0.629], ["O", "4c", 0.3471, 0, 0.9613], ["O", "4d", 0, 0.1431, 0.8072], ["O", "8e", 0.1733, 0.1996, 0.3665]], "relaxed_in": "r²SCAN", "before_relaxation": {"source": "a calculated one from the Alexandria database", "space_group": "Imm2", "cell": {"a": 7.807, "b": 11.272, "c": 5.167}, "sites": [["Zn", "8e", 0.2217, 0.155, 0], ["Si", "4d", 0, 0.1376, 0.4886], ["O", "2a", 0, 0, 0.3833], ["O", "2b", 0, 0.5, 0.6279], ["O", "4c", 0.3465, 0, 0.9618], ["O", "4d", 0, 0.1449, 0.8055], ["O", "8e", 0.1723, 0.199, 0.3665]]}}, "notes_on_the_results": {"notes": ["Through its 4 O, Zn shares corners with 4 Zn (Zn–O–Zn 118 to 121°) and 3 Si. Through its 4 O, Si shares corners with 6 Zn and 1 Si (Si–O–Si 140°).", "No moments survive from a start with parallel spins.", "The band gap is indirect, from a point near k = (0.42, 0, 0) to Γ. The least direct gap lies at Γ. Here k is in the reciprocal axes of the conventional cell."]}, "run_times": {"relaxation_and_ground_state": ["The learned potential PET-MAD, first guess at the structure, which DFT may not use (16 atoms): 15 s on 4 vCPUs (Intel Xeon).", "r²SCAN single point, 2 runs (16 atoms): 13 s (45 k-points, spin-polarised) and 17 s (192 k-points) on 4 vCPUs (AMD EPYC).", "r²SCAN relaxation (16 atoms, 45 k-points, 6 steps): 11 s on 4 vCPUs (AMD EPYC).", "r²SCAN single point with band energies, 2 runs (16 atoms, 45 k-points): 7 s (bands at 12 k-points) and 20 s (bands at 54 k-points) on 4 vCPUs (AMD EPYC).", "Together these used 5.5 vCPU-minutes."]}}